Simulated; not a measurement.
{"formula": "NaPuSn2Br8", "space_group": "P-1", "property": "refractive index and optical absorption", "method": {"name": "r²SCAN+rVV10 by independent particles, moved to HSE06's gap, without excitons, local fields, phonons or spin–orbit coupling", "program": "dft", "known_error": "We have no test on magnets, and in our tests on 54 other crystals with direct gaps over 1.2 eV, it missed the refractive index measured below the gap by 3% on average."}, "notes": ["Spin–orbit coupling, which is left out, splits a partly filled f shell, and may change the gap and this spectrum markedly.", "The onsets share the error of HSE06's gap. We have no test on such magnets, and in our tests on four magnetic dioxides of actinides HSE06 missed the measured gap by 0.3 eV on average.", "Coordinates of k are in the reciprocal axes of the conventional cell.", "The remaining notes are on the crystal's structure and ground state.", "A partly filled 5f shell has several states in r²SCAN, and a calculation can end in one that is up to 0.1 eV per atom above the lowest, with another gap and another ranking of the magnetic orders.", "r²SCAN puts the filled 5f levels of plutonium too high and the empty ones too low, so the real gap may be much wider than r²SCAN's, as it was by 1.5 to 2 eV in our tests of three dioxides.", "With spin–orbit coupling a gap in r²SCAN+rVV10 is usually too narrow, so it needn't be nearer the real one than the gap without.", "r²SCAN+rVV10 can choose the wrong magnetic order, or give one to a crystal that really has none."], "caution": "Some of these results are doubtful; see the notes after them.", "structure": {"cell": {"a": 6.57, "b": 7.041, "c": 8.74, "alpha": 89.37, "beta": 90.23, "gamma": 89.13}, "sites": [["Na", "1a", 0, 0, 0], ["Pu", "1b", 0, 0, 0.5], ["Sn", "2i", 0.5088, 0.4968, 0.2401], ["Br", "2i", 0.2352, 0.8372, 0.2537], ["Br", "2i", 0.2584, 0.87, 0.7483], ["Br", "2i", 0.234, 0.3383, 0.4791], ["Br", "2i", 0.2549, 0.349, 0.017]], "relaxed_in": "r²SCAN+rVV10", "starting_structure": "a calculated one from the Alexandria database"}, "values": {"refractive_index_at_long_wavelengths": 1.97, "electronic_permittivity": 3.89, "refractive_index_at_589_nm": 2.03, "refractive_index_at_589_nm_by_polarisation": {"at 38° from a": 2.01, "at 41° from c": 2.04, "at 49° from b": 2.05}, "birefringence_at_long_wavelengths": 0.033, "birefringence_at_589_nm": 0.041, "abbe_number": 21, "onset_of_direct_absorption_at_1_per_μm_eV": 3.09, "onset_above_band_gap_eV": 0.35, "onset_of_direct_absorption_at_10_per_μm_eV": 4.97, "direct_absorption_at_589_nm_per_μm": 0, "efficiency_of_an_ideal_solar_cell_0.5_μm_thick_by_direct_absorption_percent": 2.4}, "ground_state": {"method": "r²SCAN+rVV10", "program": "dft", "energy_above_hull_meV_per_atom": 47, "magnetic_order": "ferromagnetic", "kind_of_order_is_decided_in_this_method": false}, "notes_on_the_results": {"notes": ["Every transition is moved up by 1.78 eV, which makes the least direct gap 2.82 eV, as in HSE06. The band gap in HSE06 is 2.74 eV, and without phonons nothing is absorbed between the two.", "The transition across r²SCAN+rVV10's least direct gap, at the zone-boundary point k = (0.5, 0.5, 0.5), is forbidden or nearly so: its Kane energy 2|p|²/m is under 0.01 eV. The first transition at that point whose mean Kane energy is 1 eV or more lies 2.67 eV higher.", "Some polarisation reaches 1 per μm at 3.04 eV, and at 3.80 eV all of them do, a spread of 0.77 eV. The first polarisation lies at 36° from a and the last at 31° from c, 82° apart. In between, the strongest absorption falls back to 0.11 per μm, at 3.28 eV.", "Up to 10 eV, the mean ε₂, smoothed by 0.1 eV, has peaks of 0.35 at 3.9 eV, 5.0 at 5.9 eV and 5.8 at 7.5 eV.", "Sunlight (AM1.5G) offers 3.7 mA/cm² above the band gap of 2.74 eV, of which a film 500 nm thick on a mirror, with no reflection at its front, absorbs 1.1 by direct transitions. With only the radiative loss of a perfect absorber with that gap, a film's efficiency would be 2.4%. That is as uncertain as the absorption near the edge.", "The shift exceeds the gap that it corrects, so the strength of the absorption near the edge is uncertain. Where that absorption is strong, the index is uncertain too, even at long wavelengths. In a magnet one shift for all transitions is crude, and those within an ion's own shell, which colour many such crystals, are missing. With Pu, spin–orbit coupling could lower the edge by anything from almost nothing to about 1.2 eV, and no value from this spectrum is corrected for that. If p, d or f levels of Pu form a band edge, spin–orbit coupling mixes them, which can brighten a weak or forbidden transition, though not one that parity forbids, and can shrink the spread between polarisations. r²SCAN+rVV10 misplaces the f levels of Pu, so the transitions from or to them are unreliable.", "The remaining notes are on the crystal's structure and ground state.", "The ground state's moments on plutonium are the spins alone, without the orbital moments that spin–orbit coupling brings. The real moments on plutonium, and their order, may be quite different, or they may vanish.", "The magnetic order is undecided, since the lowest states are too close to rank with confidence."]}, "run_times": {"this_property": ["HSE06 single point with band energies, 2 runs (12 atoms, 24 k-points, bands at 4 k-points, spin-polarised): 12 to 26 min each on 16 vCPUs (Intel Xeon).", "PBEsol+U single point, 2 runs (12 atoms, 8 k-points, spin-polarised): 12 to 25 s each on 4 vCPUs (Intel Xeon).", "PBEsol+U search for the lowest filling of the orbitals (12 atoms, 8 k-points, spin-polarised, light settings): 43 s on 4 vCPUs (Intel Xeon).", "r²SCAN+rVV10 single point with independent-particle optics, 2 runs (12 atoms, 96 k-points, spin-polarised): 3.5 min (1 k-point for the optics, 33 empty bands) and 20 min (82 empty bands, k·p interpolation between the k-points) on 16 vCPUs (Intel Xeon).", "Together these used 16 vCPU-hours."]}}